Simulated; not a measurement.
{"formula": "Rb2SrBe2H8", "space_group": "R-3m", "property": "band gap", "method": {"name": "HSE06, without phonons or spin–orbit coupling, but for the values that name the coupling", "program": "dft", "known_error": "In our tests on crystals other than halides to which it gave 4 to 6 eV, HSE06 missed 14 measured band gaps by 0.4 eV on average, nearly always too narrow, and 28 edges of absorption by as much, either way."}, "notes": ["HSE06's band edges were sought on its k-mesh, at points where the ground state's bands lie at or near their edges, and where its own levels pointed to a narrower gap. So a place that symmetry doesn't fix is usually taken from those bands, and is only rough.", "Coordinates of k are in the reciprocal axes of the conventional cell."], "structure": {"cell": {"a": 5.243, "c": 21.766}, "sites": [["Rb", "6c", 0, 0, 0.2038], ["Sr", "3a", 0, 0, 0], ["Be", "6c", 0, 0, 0.3979], ["H", "6c", 0, 0, 0.3315], ["H", "18h", 0.1509, 0.8491, 0.5795]], "relaxed_in": "r²SCAN+rVV10", "starting_structure": "a calculated one, made by putting other elements into a structure from the Materials Project or the Crystallography Open Database and relaxing it with the learned potential PET-OMat"}, "values": {"band_gap_eV": 5.4, "gap_type": "indirect", "valence_top_at": "Γ", "conduction_bottom_at": "zone-boundary point k = (0, 0, 1.5)", "least_direct_gap_eV": 5.66, "least_direct_gap_at": "near k = (0, 0.04, 1.13)", "band_gap_with_spin_orbit_eV": 5.4}, "ground_state": {"method": "r²SCAN+rVV10", "program": "dft", "energy_above_hull_meV_per_atom": 31, "band_gap_eV": 4.72, "magnetic_order": "none"}, "notes_on_the_results": {"notes": ["Spin–orbit coupling doesn't change the gap in r²SCAN on this structure, and so is taken not to change HSE06's."]}, "run_times": {"this_property": ["HSE06 single point with band energies (13 atoms, 36 k-points, bands at 4 k-points): 7 s on 16 vCPUs (AMD EPYC).", "r²SCAN single point, 2 runs (13 atoms): 11 s (108 k-points) and 15 s (245 k-points) on 4 vCPUs (Intel Xeon).", "r²SCAN single point with band energies, 3 runs (13 atoms, 108 k-points): from 7 s (bands at 14 k-points) to 10 s (bands at 50 k-points) on 4 vCPUs (Intel Xeon), summing to 25 s.", "r²SCAN+SOC single point with band energies (13 atoms, 108 k-points, with a search for the band edges over many further k-points): 7 s on 16 vCPUs (AMD EPYC).", "Together these used 7.1 vCPU-minutes.", "Of these, the runs added for a study of the band edges with spin–orbit coupling (methods run: r²SCAN, r²SCAN+SOC) used 5.3 vCPU-minutes.", "A calculation may also rest on runs that weren't added for it."]}}